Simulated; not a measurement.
{"formula": "ZrGeSi", "space_group": "Cmcm", "property": "optical response and colour of a metal", "method": {"name": "r²SCAN", "program": "dft", "known_error": "In our tests on 21 metals, its reflectance near 633 nm missed the measured one by 4 percentage points in the median, but by 19 to 28 in copper, TiN and AuAl₂, and in an earlier test by 38 in VN."}, "notes": ["The spectrum is that of independent particles, without local fields or spin–orbit coupling. The free electrons' damping isn't calculated, but taken as 0.1 eV. The transitions between bands are smeared by 0.1 eV, and their lifetimes, which would smooth peaks and dips, are left out.", "A reflectance is a flat surface's at normal incidence, and the colour is that of its mirror reflection in daylight. They and ε are means over polarisations. The film is free-standing and has that mean ε, and the sunlight is AM1.5G. The sphere is far smaller than the wavelength, and a value for a range is a mean over photon energy.", "The lowest plasmon is taken as the first energy at which ε₁ rises through zero with an ε₂ under 2, or under 5 if that zero is sharp. The strongest peak of energy loss can lie far higher. Over 8 eV ε₁ often grazes zero, so the plasmon can be many eV wide, and another zero could have counted. Its energy hasn't been tested against measurement."], "values": {"unscreened_plasma_energy_of_free_electrons_eV": 3.34, "least_unscreened_plasma_energy_over_polarisations_eV": 2.07, "polarisation_of_plasmon_and_onset": "along a", "lowest_plasmon_eV": 18.09, "interband_onset_eV": null, "reflectance_percent": {"450 nm": 55, "550 nm": 57, "633 nm": 57, "650 nm": 57}, "permittivity_at_633_nm": {"ε1": 8.5, "ε2": 30}, "interband_ε2": {"0.5 eV": 58, "0.75 eV": 42, "1 eV": 33, "1.25 eV": 29, "1.5 eV": 27, "2 eV": 30, "3 eV": 22, "5 eV": 13}, "colour_CIELAB": {"L*": 80, "a*": 0, "b*": 2, "C*": 2}, "sunlight_absorbed_by_an_opaque_piece_percent": 42, "daylight_through_a_10_nm_film_percent": 16, "width_of_hyperbolic_range_eV": 0.0, "absorption_of_a_small_sphere_in_water_um2_per_um3": {"400 to 700 nm": 10, "700 to 1350 nm": 3.9}, "mean_interband_ε2_from_800_to_2500_nm": 36}, "structure": {"cell": {"a": 3.761, "b": 15.028, "c": 3.718}, "sites": [["Zr", "4c", 0, 0.103, 0.25], ["Ge", "4c", 0, 0.7496, 0.25], ["Si", "4c", 0, 0.4494, 0.25]], "relaxed_in": "r²SCAN", "starting_structure": "a calculated one from the Alexandria database"}, "ground_state": {"method": "r²SCAN", "program": "dft", "energy_above_hull_meV_per_atom": 8, "magnetic_order": "none"}, "notes_on_the_results": {"notes": ["The free electrons' plasma energy is 3.34 eV (3.9 along a, 2.1 along b and 3.7 along c). The plasmon is given for light polarised along a, where the crystal conducts best. That polarisation's ε₁ first rises through zero at 1.43 eV, but with an ε₂ of 27 that is too damped to count as a plasmon. The lowest zero that is sharp, or has little loss, is the plasmon at 18.09 eV.", "For light polarised along a, the ε₂ of the transitions between bands is already over 1 at 0.3 eV, the lowest energy that is looked at, so no onset is given. A clear window, in which it stays under 1 just above the plasmon, is looked for only where the plasmon lies under 5 eV.", "At 633 nm, depending on the polarisation, it reflects 59% along a, 55% along b and 57% along c, a contrast of 4 points.", "The absorption of a small sphere of it in water has no strong, clear peak between 0.5 and 5 eV, but rises to 41 μm² per μm³ by 5 eV. The sphere's plasmon needs ε₁ near −3.5 and a small ε₂.", "From 0.3 eV, the lowest energy that is looked at, to 1.43 eV, ε₁ is negative for one polarisation and positive for another, and that is the widest of several such stretches. But to count as hyperbolic it has to be larger in size than ε₂ in both, and no such range is 0.05 eV wide. Within that stretch it comes nearest at 0.42 eV, where ε is −38 + 115i along a, 21 + 41i along b and −43 + 83i along c."]}, "run_times": {"this_property": ["r²SCAN single point with independent-particle optics (6 atoms, 512 k-points, 42 empty bands, k·p interpolation between the k-points): 11 min on 4 vCPUs (AMD EPYC)."]}}